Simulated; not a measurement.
{"material": "amorphous SiO₂/largely crystalline HfO₂ with an oxide layer of 75% Y and 25% La", "family": "dipole layers between amorphous silica and largely crystalline hafnia", "design": {"dopant": "Y", "codopant": "La", "share": 25}, "added_cations_1e14_per_cm2": {"La": 1.81, "Y": 5.44}, "method": "Learned potentials made this structure. NEP89 quenched the two films, and PET-MAD relaxed them, and then, with every mass set to 25 u, melted the middle of the stack at 5000 K, held it at 3200 K for 4.5 ps, cooled it to 1400 K in 9 ps and then to 100 K, and relaxed it. r²SCAN at 500 eV (PAW, Γ point, dipole correction) then relaxed it for up to 12 steps, towards 0.12 eV/Å. Atoms tagged 0 stayed where the potentials put them, and those tagged 2 moved as one body. The undoped stacks' and crystalline oxides' values were calculated beforehand in the DFT code, with the same PAW files. A threshold shift is the vacuum step of a blank, which is the same stack with a layer of HfO₂, less this stack's.", "check_against_measurements": "This method missed its check: for six elements, differences between mean shifts were 0.32 V off, where 0.25 was allowed and predicting no change gives 0.44. That supports a large change's direction, and not its size. The other quantities are unchecked. Measured with Y alone, in other stacks: −0.14 V for 0.1 nm of its oxide, and −0.22 V for 0.7 nm (Zheng et al., IEEE Transactions on Electron Devices, 2022).", "limits": "There is no silicon channel, gate metal or fixed charge, and the layer was put at the interface by hand. The potentials have no explicit long-range electrostatics. PET-MAD's energies favour large dipoles more than r²SCAN's do, so it probably exaggerates differences between layers. The slab's free faces can set its gap. The melt's height is fixed by an assumed volume for each oxide, which the added thickness mostly repeats.", "note": "This is one small glass. Its step scatters from glass to glass by 0.6 to 1.2 V, depending on the layer, so only the mean of many is a prediction. A state's shares are as the DFT code divides it among the atoms, and another division would give other shares.", "zero_of_the_shifts": "The blank only adds HfO₂ to HfO₂, which should shift nothing, yet its vacuum step lies 0.26 ± 0.05 V from that of the stack with no layer, for an unknown cause. So the zero of these shifts is unsure by about that much, and those from the blank were mostly more negative than the measured ones.", "threshold_shift_of_all_cells_V": {"mean": -0.357, "standard_error": 0.072, "cells": 128, "mean_from_the_stack_with_no_layer": -0.092}, "r2SCAN": {"vacuum_step_hafnia_less_silica_eV": -1.254, "slab_gap_eV": 4.301, "highest_filled_state_shares": {"O": 0.96, "Si": 0.02, "Hf": 0.01, "Y": 0.01, "La": 0.01}, "lowest_empty_state_shares": {"O": 0.57, "Si": 0.23, "Hf": 0.11, "Y": 0.06, "La": 0.03}, "threshold_shift_V": 0.506, "largest_force_left_eV_per_angstrom": 0.083, "dopants": {"La": {"effective_coordination_number": 3.29, "oxygen_bond_angstrom": 2.287, "share_of_its_oxygens_on_Si": 0.43, "share_of_its_oxygens_on_Hf": 0.43}, "Y": {"effective_coordination_number": 4.65, "oxygen_bond_angstrom": 2.23, "share_of_its_oxygens_on_Si": 0.42, "share_of_its_oxygens_on_Hf": 0.62}}, "Si_O_Si_bridges": 41, "oxygens_on_one_Si": 14, "O_O_bonds": 0}, "structure_from_the_learned_potentials": {"cell_angstrom": [10.5, 10.5, 29.0], "elements": "O Si Si O Si Si O O O O O O O O Si Si O Si O O Si O Si O O O O O O O O O Si Si Si Si O Si O O O O O O O O O Si Si Si O O Si O Si Si Si O O Si O Si O O O O O O O O Si O O O O Hf O Hf Hf O O Hf O O Hf O O O O O O O O O Hf O O O O Hf Hf O Hf Hf Hf O O Hf O Hf O O Hf Hf Hf O Hf O Hf Hf O Hf O O O O O O O O O O O O Hf O O Hf O O Hf Hf O O O O O Y Y Y O O O La La Y O O O Y O O Y O", "tags": "00111101010010011110101010000111100000111001111110000100010111100000100121211221211121122222111212121221122221222221121211111112212111122221121211111111111111111111", "positions_angstrom": [[3.792, 8.636, 7.546], [7.759, 6.128, 5.813], [9.187, 1.144, 9.198], [8.689, 8.378, 13.744], [10.381, 8.806, 8.778], [4.308, 0.66, 11.323], [2.529, 9.743, 5.617], [4.147, 5.08, 9.732], [0.84, 8.974, 7.42], [9.598, 7.41, 8.691], [9.82, 1.981, 7.949], [0.315, 0.647, 5.929], [3.666, 1.415, 12.64], [5.934, 2.507, 5.523], [5.158, 8.145, 8.287], [10.094, 2.142, 11.95], [1.167, 2.484, 12.323], [3.113, 1.429, 8.899], [9.272, 3.53, 11.881], [5.305, 6.587, 7.905], [2.672, 2.762, 12.764], [7.894, 6.068, 7.424], [8.766, 6.768, 13.801], [7.062, 10.428, 5.477], [7.693, 1.505, 9.821], [6.581, 5.103, 5.365], [7.075, 1.338, 7.675], [5.059, 8.904, 5.24], [7.426, 7.683, 5.404], [5.077, 8.476, 9.842], [4.897, 9.827, 11.97], [9.538, 1.011, 12.978], [8.421, 4.882, 11.418], [0.003, 4.905, 5.952], [1.467, 10.311, 6.702], [2.9, 5.617, 5.746], [6.392, 8.9, 7.545], [5.436, 4.038, 5.83], [1.685, 5.377, 10.465], [5.246, 7.332, 12.109], [10.153, 1.388, 10.493], [0.161, 3.307, 5.799], [8.515, 2.015, 5.626], [6.87, 4.714, 11.796], [5.454, 1.526, 10.562], [0.591, 8.802, 10.229], [2.668, 2.925, 9.398], [2.315, 9.906, 16.698], [6.179, 1.433, 9.064], [7.073, 1.446, 6.056], [10.377, 5.223, 7.551], [4.625, 1.343, 8.254], [3.629, 8.592, 5.91], [8.752, 5.133, 9.798], [6.535, 8.962, 5.906], [9.963, 1.967, 6.329], [4.356, 5.309, 8.17], [3.399, 3.854, 11.801], [9.2, 5.596, 5.231], [2.819, 4.289, 10.307], [3.112, 0.458, 10.234], [5.848, 8.603, 11.337], [9.308, 10.062, 8.818], [1.372, 5.433, 5.278], [4.016, 4.548, 5.159], [2.956, 5.472, 7.372], [5.168, 4.098, 7.446], [2.117, 0.875, 7.775], [2.974, 3.124, 14.278], [3.246, 7.139, 5.338], [9.157, 5.873, 8.404], [0.877, 1.201, 19.79], [4.34, 7.461, 23.841], [6.358, 6.618, 17.891], [0.842, 10.276, 23.796], [6.119, 0.052, 19.694], [4.098, 1.103, 19.598], [0.842, 3.656, 22.306], [4.342, 8.907, 22.319], [7.851, 9.171, 20.221], [6.094, 5.071, 21.824], [2.56, 5.151, 19.784], [9.461, 9.13, 18.119], [9.632, 3.864, 18.308], [4.341, 3.655, 22.308], [2.764, 6.441, 13.377], [4.413, 3.895, 20.205], [6.094, 10.321, 21.834], [0.841, 5.021, 23.781], [7.84, 10.275, 23.796], [7.844, 5.022, 23.781], [2.592, 5.07, 21.825], [7.822, 3.942, 20.135], [0.873, 3.892, 20.154], [4.551, 2.69, 18.468], [7.839, 2.217, 23.837], [1.896, 0.731, 17.538], [7.839, 7.462, 23.84], [6.562, 0.935, 14.746], [6.091, 6.317, 23.411], [9.644, 0.008, 19.646], [4.34, 2.215, 23.839], [0.842, 8.909, 22.321], [2.809, 4.261, 16.022], [0.724, 2.599, 18.153], [2.592, 2.541, 22.024], [9.592, 7.794, 22.03], [7.842, 8.908, 22.32], [9.59, 10.321, 21.84], [7.882, 7.9, 18.615], [6.091, 7.794, 22.028], [2.591, 10.322, 21.837], [9.591, 6.316, 23.411], [9.59, 1.074, 23.42], [2.591, 6.317, 23.411], [4.822, 5.024, 15.306], [9.616, 5.29, 19.684], [0.842, 2.218, 23.836], [7.908, 2.645, 18.445], [6.091, 1.07, 23.418], [7.384, 8.951, 11.232], [1.396, 7.299, 14.496], [0.952, 8.392, 12.87], [3.705, 10.008, 15.916], [1.125, 3.223, 16.311], [7.934, 1.153, 19.918], [9.528, 1.37, 17.897], [9.591, 2.542, 22.026], [4.346, 10.273, 23.793], [0.802, 9.17, 20.187], [4.343, 5.021, 23.782], [6.177, 1.478, 18.199], [7.812, 3.066, 16.388], [2.717, 3.901, 18.193], [2.426, 10.361, 19.702], [9.592, 5.07, 21.824], [6.09, 2.542, 22.025], [7.84, 3.656, 22.307], [2.592, 7.796, 22.029], [4.224, 6.333, 19.489], [6.103, 5.367, 19.739], [2.591, 1.072, 23.419], [6.127, 4.034, 18.229], [0.842, 7.462, 23.84], [9.028, 6.174, 12.262], [6.32, 9.241, 18.167], [4.374, 9.15, 20.107], [6.76, 5.028, 16.246], [4.537, 1.257, 14.936], [9.474, 9.303, 11.995], [9.242, 6.485, 17.979], [7.819, 6.476, 20.078], [4.134, 2.646, 16.536], [2.348, 7.475, 11.294], [8.541, 1.168, 15.302], [0.587, 7.583, 17.686], [2.54, 8.92, 18.063], [7.404, 6.058, 14.405], [0.991, 6.341, 19.426], [4.562, 8.001, 18.165], [2.06, 6.212, 16.295], [10.129, 6.417, 14.674], [5.339, 5.52, 13.131], [1.236, 8.981, 15.879]]}, "structure_after_r2SCAN": {"cell_angstrom": [10.5, 10.5, 29.0], "elements": "O Si Si O Si Si O O O O O O O O Si Si O Si O O Si O Si O O O O O O O O O Si Si Si Si O Si O O O O O O O O O Si Si Si O O Si O Si Si Si O O Si O Si O O O O O O O O Si O O O O Hf O Hf Hf O O Hf O O Hf O O O O O O O O O Hf O O O O Hf Hf O Hf Hf Hf O O Hf O Hf O O Hf Hf Hf O Hf O Hf Hf O Hf O O O O O O O O O O O O Hf O O Hf O O Hf Hf O O O O O Y Y Y O O O La La Y O O O Y O O Y O", "tags": "00111101010010011110101010000111100000111001111110000100010111100000100121211221211121122222111212121221122221222221121211111112212111122221121211111111111111111111", "positions_angstrom": [[3.792, 8.636, 7.546], [7.759, 6.128, 5.813], [9.192, 1.123, 9.183], [8.788, 8.246, 13.748], [10.385, 8.798, 8.766], [4.312, 0.548, 11.267], [2.529, 9.743, 5.617], [4.125, 5.082, 9.73], [0.84, 8.974, 7.42], [9.589, 7.406, 8.705], [9.82, 1.981, 7.949], [0.315, 0.647, 5.929], [3.615, 1.268, 12.559], [5.934, 2.507, 5.523], [5.158, 8.145, 8.287], [10.114, 2.056, 11.904], [1.164, 2.416, 12.321], [3.123, 1.406, 8.882], [9.276, 3.434, 11.842], [5.305, 6.587, 7.905], [2.69, 2.65, 12.691], [7.894, 6.068, 7.424], [8.852, 6.622, 13.758], [7.062, 10.428, 5.477], [7.71, 1.482, 9.814], [6.581, 5.103, 5.365], [7.075, 1.338, 7.675], [5.059, 8.904, 5.24], [7.426, 7.683, 5.404], [5.101, 8.458, 9.843], [4.903, 9.736, 11.962], [9.599, 0.856, 12.885], [8.432, 4.789, 11.373], [0.003, 4.905, 5.952], [1.467, 10.311, 6.702], [2.9, 5.617, 5.746], [6.392, 8.9, 7.545], [5.436, 4.038, 5.83], [1.673, 5.313, 10.455], [5.376, 7.25, 12.08], [10.204, 1.357, 10.435], [0.161, 3.307, 5.799], [8.515, 2.015, 5.626], [6.89, 4.606, 11.76], [5.474, 1.417, 10.561], [0.626, 8.776, 10.199], [2.66, 2.9, 9.343], [2.588, 9.534, 16.522], [6.188, 1.41, 9.059], [7.073, 1.446, 6.056], [10.377, 5.223, 7.551], [4.625, 1.343, 8.254], [3.629, 8.592, 5.91], [8.755, 5.077, 9.764], [6.535, 8.962, 5.906], [9.963, 1.967, 6.329], [4.356, 5.309, 8.17], [3.419, 3.718, 11.713], [9.2, 5.596, 5.231], [2.81, 4.236, 10.273], [3.12, 0.387, 10.177], [5.906, 8.547, 11.33], [9.307, 10.041, 8.797], [1.372, 5.433, 5.278], [4.016, 4.548, 5.159], [2.956, 5.472, 7.372], [5.168, 4.098, 7.446], [2.117, 0.875, 7.775], [3.088, 3.02, 14.164], [3.246, 7.139, 5.338], [9.157, 5.873, 8.404], [1.138, 0.745, 19.599], [4.606, 6.997, 23.629], [6.634, 6.165, 17.7], [1.109, 9.811, 23.584], [6.364, -0.404, 19.48], [4.36, 0.662, 19.397], [1.108, 3.191, 22.094], [4.609, 8.443, 22.107], [8.103, 8.722, 20.015], [6.36, 4.606, 21.612], [2.83, 4.721, 19.599], [9.693, 8.72, 17.923], [9.857, 3.442, 18.112], [4.608, 3.19, 22.096], [2.938, 6.276, 13.222], [4.682, 3.446, 20.001], [6.36, 9.856, 21.622], [1.107, 4.556, 23.569], [8.106, 9.81, 23.584], [8.11, 4.557, 23.569], [2.858, 4.605, 21.613], [8.07, 3.495, 19.938], [1.134, 3.435, 19.938], [4.81, 2.251, 18.253], [8.105, 1.753, 23.625], [2.185, 0.38, 17.323], [8.105, 6.997, 23.628], [6.631, 0.637, 14.438], [6.357, 5.852, 23.199], [9.891, -0.419, 19.443], [4.606, 1.751, 23.627], [1.108, 8.444, 22.109], [3.012, 3.962, 15.944], [0.966, 2.188, 17.979], [2.859, 2.076, 21.812], [9.858, 7.33, 21.818], [8.108, 8.444, 22.108], [9.857, 9.856, 21.628], [8.14, 7.454, 18.42], [6.357, 7.33, 21.816], [2.857, 9.857, 21.625], [9.857, 5.851, 23.199], [9.856, 0.609, 23.208], [2.858, 5.852, 23.199], [4.963, 4.804, 15.23], [9.876, 4.854, 19.487], [1.108, 1.753, 23.624], [8.159, 2.208, 18.258], [6.357, 0.605, 23.206], [7.434, 8.929, 11.22], [1.533, 7.017, 14.384], [1.034, 8.18, 12.814], [3.957, 9.611, 15.706], [1.344, 2.889, 16.184], [8.178, 0.708, 19.72], [9.786, 0.943, 17.721], [9.857, 2.078, 21.814], [4.612, 9.809, 23.581], [1.069, 8.701, 19.947], [4.609, 4.556, 23.57], [6.427, 1.03, 17.994], [8.025, 2.622, 16.197], [2.988, 3.466, 18.031], [2.697, 9.939, 19.519], [9.859, 4.605, 21.612], [6.356, 2.077, 21.813], [8.107, 3.192, 22.095], [2.858, 7.331, 21.817], [4.479, 5.888, 19.247], [6.362, 4.922, 19.538], [2.858, 0.607, 23.207], [6.382, 3.593, 18.03], [1.108, 6.997, 23.628], [9.043, 6.098, 12.188], [6.581, 8.8, 17.943], [4.659, 8.693, 19.892], [6.951, 4.588, 16.047], [4.642, 0.914, 14.71], [9.54, 9.143, 11.945], [9.546, 6.08, 17.833], [8.072, 6.036, 19.892], [4.413, 2.319, 16.314], [2.423, 7.4, 11.197], [8.6, 0.684, 15.136], [0.866, 7.24, 17.621], [2.84, 8.551, 17.868], [7.514, 5.896, 14.364], [1.257, 5.896, 19.282], [4.829, 7.553, 17.914], [2.238, 5.905, 16.155], [10.234, 6.198, 14.556], [5.335, 5.409, 13.07], [1.462, 8.646, 15.738]]}, "run_times": ["melt and quench of 2 cells with the learned potential PET-MAD, 64 runs (164 atoms): 2,254 to 5,238 s each on 4 vCPUs (AMD EPYC, Intel Xeon).", "r²SCAN relaxation, 128 runs (164 atoms): 128 to 759 s each on 16 vCPUs (AMD EPYC, Intel Xeon).", "HSE06 single point, 4 runs (164 atoms): 476 to 512 s each on 16 vCPUs (AMD EPYC)."]}